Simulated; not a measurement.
{"formula": "P", "space_group": "P-3m1", "property": "electronic permittivity and Born charges", "method": {"name": "HSE06 perturbation theory, with the ions held, on the structure from r²SCAN+rVV10", "program": "dft", "known_error": "In our tests of HSE06 on 19 crystals without moments, the electronic permittivity was typically 2% from the measured one, and at worst 35% too low."}, "notes": ["The Born charges are zero by symmetry.", "The indices and the reflectance, at normal incidence, hold well below the gap and above the vibrations, and the polarisability is by Clausius and Mossotti's relation. A single permittivity is a mean over directions, and the single index and the reflectance follow from the mean electronic permittivity. The principal indices are listed lowest first, and the birefringence is their spread.", "Tensors have x along a and y in the plane of a and b.", "The structure's stability wasn't tested in HSE06."], "caution": "Some of these results are doubtful; see the notes after them.", "structure": {"cell": {"a": 3.27, "c": 4.658}, "sites": [["P", "2d", "1/3", "2/3", 0.1317]], "relaxed_in": "r²SCAN+rVV10", "starting_structure": "a calculated one from the Alexandria database"}, "values": {"electronic_permittivity": 8.41, "refractive_index": 2.9, "principal_refractive_indices": [2.211, 3.188, 3.188], "birefringence": 0.977, "reflectance_below_the_gap": 0.237, "electronic_polarisability_Å3_per_formula_unit": 3.66, "electronic_permittivity_tensor": [[10.2, 0, 0], [0, 10.2, 0], [0, 0, 4.89]], "born_charges_e": [{"site": "P", "mean": 0.0}]}, "measured": ["Measured on P (white (yellow), I-43m): refractive index 2.144.", "Measured on P (white, I-43m): refractive index 2.144 (at 589 nm, 298 K).", "Measured on P (white, cubic, I-43m): refractive index 2.1463.", "Measured on P (black phosphorus, Cmce): size of the birefringence 0.245 (at 520 nm)."], "ground_state": {"method": "r²SCAN+rVV10", "program": "dft", "energy_above_hull_meV_per_atom": 53, "magnetic_order": "none"}, "notes_on_the_results": {"notes": ["Where the gap without exact exchange is narrow or closed, as it is here, HSE06's electronic permittivity can be far off.", "The remaining notes are on the crystal's structure and ground state.", "The crystal lies 53 meV per atom above another structure of this formula, in space group P2/c.", "In r²SCAN+rVV10, a gap as narrow as this crystal's is often half the real one, or less."]}, "run_times": {"this_property": ["HSE06 single point (2 atoms, 144 k-points): 5 s on 16 vCPUs (Intel Xeon).", "HSE06 DFPT permittivity and Born charges with their ground state (2 atoms, 144 k-points, 1,152-point k-mesh for the field's response in a reduced basis, 2,560-point k-mesh for the sum of the electric susceptibility, 48-point k-mesh for the exact exchange in that response): 54 s on 16 vCPUs (Intel Xeon).", "Together these used 16 vCPU-minutes."]}}